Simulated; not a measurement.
{"formula": "RhPdPt6", "space_group": "P4/mmm", "property": "Bader charges", "method": {"name": "r²SCAN, with Bader's analysis of the density", "program": "our DFT code", "known_error": "In our tests on over 100 crystals, our DFT code's and VASP's mean charges of an element differed by 0.01 e in the median, and by about 0.3 e at most, in perchlorates, where our DFT code's match a calculation with all the electrons."}, "notes": ["A Bader charge is not an oxidation state: in a salt it's usually smaller, and in an alloy it also counts how the atoms share the space.", "Our own script averages the atoms' charges, and gives any maximum of the density on a bond between two like atoms of a non-metal or metalloid to those atoms.", "Electrons between the atoms, as in an electride, count as an atom's unless the density has a maximum there.", "The values leave out spin–orbit coupling.", "The remaining notes are on the crystal's structure and ground state.", "The magnetic orders were compared without spin–orbit coupling, which is strong on Rh, and can change which is lowest.", "r²SCAN can give a metal moments that are too large, or that the real one lacks, and can choose the wrong order."], "caution": "The crystal's structure or ground state is in some doubt; see the notes after the results.", "structure": {"cell": {"a": 3.922, "c": 7.859}, "sites": [["Rh", "1a", 0, 0, 0], ["Pd", "1b", 0, 0, 0.5], ["Pt", "1c", 0.5, 0.5, 0], ["Pt", "1d", 0.5, 0.5, 0.5], ["Pt", "4i", 0, 0.5, 0.247]], "relaxed_in": "r²SCAN", "starting_structure": "a calculated one from the Alexandria database"}, "values": {"mean_charges_e": {"Rh": 0.34, "Pd": 0.16, "Pt": -0.08}, "mean_basin_volumes_Å3": {"Rh": 13.3, "Pd": 13.6, "Pt": 15.7}}, "ground_state": {"method": "r²SCAN", "program": "our DFT code", "energy_above_hull_meV_per_atom": 0, "magnetic_order": "ferromagnetic"}, "notes_on_the_results": {"notes": ["The remaining notes are on the crystal's structure and ground state.", "Spin–orbit coupling takes the ground state's density of states at the Fermi level from 1.17 to 1.43 per eV per atom. So large a change may come from a sharp peak, and is then unreliable."]}, "run_times": {"this_property": ["Our DFT code, r²SCAN single point with Bader charges (8 atoms, 810 k-points, spin-polarised): 83 s on 4 vCPUs (AMD EPYC)."]}}